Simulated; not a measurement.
{"formula": "Ce3O4Br", "space_group": "Cmcm", "property": "relaxed structure and formation energy", "method": {"name": "r²SCAN+U (U = 1 eV on Ce)", "program": "dft", "known_error": "On oxides and halides of Ce and uranium in our tests, it missed measured formation enthalpies by 0.04 eV per atom on average."}, "notes": ["A learned potential took the relaxation's first steps, and DFT finished it. No distortion of lower symmetry was looked for, except any that an order of spins or orbitals brings, so the crystal may be unstable against one.", "The hull is built from a list of measured and predicted phases of these elements, in the same method. Most of those were relaxed by a learned potential and then loosely by DFT, which in a few left the potential's cell as it was.", "The energies of the metals with a U, and of O₂, F₂ and Cl₂, each have a shift that is fitted to measured formation enthalpies.", "A label such as Ce1 counts that element's sites, in the structure's order.", "The formation energy is relative to Ce's fitted energy, O₂'s fitted energy and solid Br₂.", "Our list of phases has no other structure of this formula, so none was compared.", "The electrons with a U may settle in several states, and this is the lowest that a search found in this cell. The moment on Ce is the spin alone, without the orbital moment, which opposes the spin and is usually larger.", "In our tests on UO₂, CeO₂ and CeF₃, the gap in r²SCAN+U was about 1 to 3 eV too narrow (against the measured gaps in Chen and Kaltsoyannis, J. Phys. Chem. C 126, 11426, 2022; Lukens et al., Chemical Science, 2023; and Itoh et al., Journal of Luminescence, 2009).", "r²SCAN+U can choose the wrong magnetic order, or give one to a crystal that really has none."], "caution": "Some of these results are doubtful; see the notes after them.", "values": {"formation_energy_eV_per_atom": -3.612, "energy_above_hull_meV_per_atom": 0, "band_gap_eV": 1.27, "gap_is_direct": true, "least_direct_gap_eV": 1.27, "density_g_per_cm3": 5.8, "volume_Å3_per_atom": 20.18, "magnetic_order": "ferromagnetic", "kind_of_order_is_decided_in_this_method": false, "net_moment_μB_per_formula_unit": 3.0, "dimensions_of_bonding": 3, "is_polar": false, "nearest_neighbours_Å": {"Ce–O": 2.29, "Ce–Br": 3.32}, "neighbours": {"Ce1": "5 O (1 at 2.29, 2 at 2.33 and 2 at 2.41 Å)", "Ce2": "5 O at 2.31 to 2.45 Å and 2 Br at 3.32 Å", "O1": "3 Ce (1 at 2.29 and 2 at 2.31 Å)", "O2": "4 Ce (2 at 2.33 and 2 at 2.37 Å)", "O3": "4 Ce (2 at 2.39, 1 at 2.41 and 1 at 2.45 Å)", "Br": "4 Ce at 3.32 Å"}, "shortest_distances_of_other_pairs_Å": {"Ce–Ce": 3.64}, "lowest_mixture_of_other_formulas": [{"formula": "Ce2O3", "space_group": "Ia-3", "share_of_atoms": 0.625, "formation_energy_eV_per_atom": -3.795, "structure_is_from": "the Materials Project"}, {"formula": "CeOBr", "space_group": "P4/nmm", "share_of_atoms": 0.375, "formation_energy_eV_per_atom": -3.305, "structure_is_from": "the Materials Project"}], "energy_above_that_mixture_meV_per_atom": -1}, "structure": {"cell": {"a": 4.249, "b": 12.393, "c": 12.26}, "sites": [["Ce", "4c", 0, 0.3795, 0.25], ["Ce", "8f", 0, 0.3205, 0.6017], ["O", "4c", 0, 0.5641, 0.25], ["O", "4c", 0, 0.8017, 0.25], ["O", "8f", 0, 0.2664, 0.0903], ["Br", "4a", 0, 0, 0]], "relaxed_in": "r²SCAN+U (U = 1 eV on Ce)", "before_relaxation": {"source": "a guess, made by putting other elements into another crystal's structure, and relaxing or resizing it with learned potentials", "space_group": "Cmcm", "cell": {"a": 4.254, "b": 12.299, "c": 12.195}, "sites": [["Ce", "4c", 0, 0.3786, 0.25], ["Ce", "8f", 0, 0.3211, 0.6006], ["O", "4c", 0, 0.5631, 0.25], ["O", "4c", 0, 0.8013, 0.25], ["O", "8f", 0, 0.2662, 0.0897], ["Br", "4a", 0, 0, 0]]}}, "notes_on_the_results": {"notes": ["Another state ties with parallel spins, which are shown by convention.", "The lowest orders that were compared lie within 1 meV per magnetic atom of each other, so in this method the crystal would order only below about 10 K, if at all, unless other pairs of spins couple more strongly.", "Through its 5 O, Ce1 shares edges with 4 Ce, and corners with 6 Ce (Ce–O–Ce 128 to 131°). Through its 5 O and 2 Br, Ce2 shares edges with 8 Ce, and corners with 4 Ce.", "The relaxed crystal is itself among the listed phases, one built by analogy with a form of Y₃O₄Br.", "The magnetic order is undecided, since the lowest states are too close to rank with confidence.", "The gap depends on the order: in r²SCAN+U and on the same k-points, another state, with opposed spins and no net moment, has a gap that is 0.10 eV wider.", "Occupations of the f shells' natural orbitals, out of 1 for each spin, with U = 1 eV on Ce: Ce1, majority 0.99, 0.03 × 2, 0.02 × 3, 0.01 and minority 0.02 × 4, 0.01 × 3; Ce2, majority 0.99, 0.04, 0.02 × 3, 0.01 × 2 and minority 0.03, 0.02 × 2, 0.01 × 4.", "The band gap is direct, at Γ. Both edges of the gap belong to the majority spin. The valence bands are as high at the zone-boundary point k = (0, 1, 0), to within 0.01 eV. Here k is in the reciprocal axes of the conventional cell."]}, "run_times": {"relaxation_and_ground_state": ["The learned potential PET-MAD, first guess at the structure, which DFT may not use (16 atoms): 14 s on 4 vCPUs (AMD EPYC).", "r²SCAN+U single point, 22 runs: from 46 s (16 atoms, 24 k-points, spin-polarised, light settings) to 6.8 min (16 atoms, 40 k-points, spin-polarised) on 4 vCPUs, summing to 46 min.", "r²SCAN+U single point, 9 runs (spin-polarised): from 33 s (32 atoms, 12 k-points, light settings) to 16 min (32 atoms, 81 k-points) on 16 vCPUs, summing to 42 min.", "r²SCAN+U search for the lowest filling of the orbitals, 2 runs (16 atoms, 12 k-points, spin-polarised, light settings): 2.3 to 11 min each on 4 vCPUs (AMD EPYC).", "r²SCAN+U relaxation, 2 runs (16 atoms, 80 k-points, spin-polarised): 11 min (8 steps) and 11 min (7 steps) on 16 vCPUs.", "r²SCAN+U relaxation, with its SCF unconverged (16 atoms, 80 k-points, spin-polarised): 2.7 min on 16 vCPUs (AMD EPYC).", "r²SCAN+U single point with band energies, 2 runs (16 atoms, 162 k-points, spin-polarised): 57 s (bands at 56 k-points) and 70 s (bands at 8 k-points) on 16 vCPUs (AMD EPYC).", "Together these used 22 vCPU-hours."]}}